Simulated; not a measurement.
{"formula": "ZnMoO4", "space_group": "P-1", "property": "relaxed structure and ground state", "method": {"name": "PBE", "program": "dft", "in_general": "The crystal is relaxed with density functional theory in a plane-wave PAW code, using PBE, a GGA functional, with spin. DFT starts from a learned potential's guess (PET-MAD or PET-OMat) where that lies near the starting structure, and from the starting structure too where the guess goes far. A few collinear magnetic orders are tried wherever a moment survives, and the relaxation keeps the starting symmetry unless such an order lowers it. All this is at 0 K, for perfectly ordered crystals, without zero-point energy, spin–orbit coupling, a Hubbard U or long-range dispersion forces."}, "structure": {"cell": {"a": 7.065, "b": 8.497, "c": 10.004, "alpha": 99.02, "beta": 106.27, "gamma": 102.16}, "sites": [["Zn", "2i", 0.032, 0.1222, 0.2837], ["Zn", "2i", 0.2503, 0.6909, 0.9108], ["Zn", "2i", 0.4636, 0.2807, 0.5269], ["Mo", "2i", 0.0162, 0.2798, 0.6274], ["Mo", "2i", 0.3004, 0.4045, 0.1578], ["Mo", "2i", 0.4993, 0.0241, 0.2434], ["O", "2i", 0.0232, 0.115, 0.7169], ["O", "2i", 0.0535, 0.2708, 0.1454], ["O", "2i", 0.1398, 0.2569, 0.4905], ["O", "2i", 0.1372, 0.47, 0.7516], ["O", "2i", 0.2409, 0.7294, 0.4588], ["O", "2i", 0.2498, 0.556, 0.0638], ["O", "2i", 0.2638, 0.8579, 0.7691], ["O", "2i", 0.341, 0.9059, 0.0758], ["O", "2i", 0.3577, 0.1497, 0.3212], ["O", "2i", 0.4468, 0.2948, 0.0829], ["O", "2i", 0.4432, 0.5024, 0.3404], ["O", "2i", 0.439, 0.1122, 0.6482]], "relaxed_in": "PBE", "starting_structure": "a measured one from the Crystallography Open Database", "before_relaxation": {"space_group": "P-1", "cell": {"a": 6.965, "b": 8.373, "c": 9.625, "alpha": 96.3, "beta": 106.72, "gamma": 103.28}, "sites": [["Zn", "2i", 0.0323, 0.113, 0.2862], ["Zn", "2i", 0.2508, 0.6946, 0.9094], ["Zn", "2i", 0.4647, 0.3057, 0.5114], ["Mo", "2i", 0.0208, 0.2957, 0.6251], ["Mo", "2i", 0.3001, 0.3964, 0.1591], ["Mo", "2i", 0.4952, 0.0115, 0.2441], ["O", "2i", 0.0212, 0.1272, 0.7172], ["O", "2i", 0.0493, 0.2668, 0.1416], ["O", "2i", 0.1441, 0.2685, 0.4857], ["O", "2i", 0.1484, 0.4838, 0.7513], ["O", "2i", 0.2336, 0.6991, 0.4607], ["O", "2i", 0.2532, 0.5624, 0.0738], ["O", "2i", 0.2637, 0.867, 0.7635], ["O", "2i", 0.3414, 0.906, 0.0712], ["O", "2i", 0.3506, 0.1395, 0.317], ["O", "2i", 0.4404, 0.29, 0.0732], ["O", "2i", 0.442, 0.479, 0.3491], ["O", "2i", 0.4504, 0.13, 0.6447]]}}, "values": {"volume_Å3_per_atom": 15.24, "density_g_per_cm3": 4.09, "formation_energy_eV_per_atom": -1.831, "band_gap_eV": 3.57, "least_direct_gap_eV": 3.6, "magnetic_order": "none"}, "measured": ["Measured at an unlisted temperature: a = 6.965 Å, b = 8.373 Å, c = 9.625 Å, α = 96.30°, β = 106.72° and γ = 103.28° (Abrahams, Journal of Chemical Physics 46, 2052, 1967; COD 1528282). The relaxed volume is 6.7% larger. In the measured cell, the relaxed fractional coordinates put every atom within 0.27 Å of its measured place."], "notes_on_the_results": {"notes": ["Relaxed ZnMoO₄: space group P-1, 36 atoms in the primitive cell, 15.24 Å³ per atom, 4.09 g/cm³", "Neighbours: Zn1 and Zn3 have 5 O at 1.96 to 2.18 Å. Zn2 has 6 O at 2.05 to 2.17 Å [ZnO₆ octahedron, angles 77 to 103°]. Mo1, Mo2 and Mo3 have 4 O at 1.74 to 1.84 Å [MoO₄ tetrahedron, angles 107 to 114°]. O1, O4, O5, O6, O8, O10, O11 and O12 have 1 Mo at 1.74 to 1.78 Å and 1 Zn at 1.96 to 2.11 Å (Mo–O–Zn 141 to 173°). O2, O3, O7 and O9 have 1 Mo at 1.81 to 1.84 Å and 2 Zn at 2.03 to 2.18 Å. The shortest Zn–Zn distance is 3.18 Å, Zn–Mo 3.36 Å and Mo–Mo 3.91 Å.", "Formation energy: −1.831 eV per atom, from hcp Zn (space group P6_3/mmc), bcc Mo (space group Im-3m) and O₂ molecules.", "Magnetism: no moments survive from a start with parallel spins.", "Band gap (PBE): 3.57 eV, indirect, from a point near k = (−0.33, 0.47, 0.25) to the zone-boundary point k = (0, 0.5, 0). The least direct gap is 3.60 eV, at a point near k = (−0.12, 0.5, 0.02). Here k is in the reciprocal axes of the conventional cell."]}, "run_times": {"this_calculation": ["The learned potential PET-MAD, first guess at the structure, which DFT may not use (36 atoms): 12 s on 4 vCPUs (AMD EPYC).", "PBE single point, 2 runs (36 atoms): 28 s (24 k-points, spin-polarised) and 39 s (84 k-points) on 16 vCPUs.", "PBE relaxation (36 atoms, 24 k-points, 9 steps): 40 s on 16 vCPUs (Intel Xeon).", "PBE single point with band energies, 3 runs (36 atoms, 24 k-points): from 17 s (bands at 74 k-points) to 23 s (bands at 30 k-points) on 16 vCPUs (AMD EPYC), summing to 62 s.", "Together these used 46 vCPU-minutes."]}}